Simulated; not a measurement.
{"step": "CH2CHCCH2* + O* → CH2CCHCH* + OH*", "face": "Rh(111)", "about": "Part of a network of reactions for the thermal atomic layer deposition of Rh on itself. The slab was cut from the crystal at rev-vdW-DF2's lattice (a = 3.811 Å), and is 6.6 Å thick, with its lowest 50% of atoms held. In rev-vdW-DF2's tests of this slab with Cl, CO and an adatom, a finer k-mesh than the energies' moved an energy of adsorption by up to 0.01 eV (0.6%), a wider cell (where the site was the same) by 0.04 eV (2.1%), and more held layers by 0.06 eV (3.0%), where the percentages are of those energies' mean size. The clean slab has no moment in rev-vdW-DF2, but r²SCAN+rVV10 has a magnetic state that is 3 meV an atom lower, which isn't used.", "method": "Plane-wave PAW DFT in our DFT code. rev-vdW-DF2 made the structures and vibrations, from starts that learned potentials proposed, and r²SCAN+rVV10, optB88-vdW and RPBE are single points on those structures. optB88-vdW is close kin to rev-vdW-DF2, so their agreement shows little, and RPBE has no dispersion, so it binds large fragments too weakly. A star marks what is adsorbed. Each fragment is alone in its cell on a clean face, where a film that grows is crowded and rough. Energies are electronic, with no zero-point energy unless they say so. The slab is Rh64, with its lowest 32 atoms held, in a cell of 1.01 nm² by 22.5 Å, with a dipole correction. Its k-mesh is 2×2 shifted for structures and 3×3 shifted for energies, which are extrapolated from a Gaussian smearing of 0.2 eV. Each energy had a search for lower electronic states. rev-vdW-DF2's also tested for a magnet, and the other methods have spin only where it found one. Wavenumbers are with the slab held still, so by the reduced mass the stretch of a bond to one of its atoms is too low, by up to about half where that atom is much the lighter. Reactants and products are each at their lowest found, and apart, from runs that aren't among those timed here. Atoms count as bonded within 1.22 times the sum of their covalent radii plus 0.1 Å, and hollows of different stacking aren't told apart.", "search": "The learned potential PET-MAD began 18 scans and 40 guesses with the bonds half made, and refined the lowest, which it also tried at 24 other places. Another learned potential climbed from 32 copies of the lowest tops. DFT tried 4 of the lowest paths, and a lower one may exist. Moves between sites and conformers are taken to be faster than the step. One calculator jumped between all these structures, which is the likely cause of any warning on its trajectory's energy.", "known_errors": ["Against 15 barriers of small molecules on Ru, Rh, Ir and NiAl, derived from measurements (three are those of functionals that match molecular beams, one of them RPBE), the mean absolute error was 0.41 eV (46% of the mean size) in rev-vdW-DF2, 0.50 (55%) in r²SCAN+rVV10, 0.35 (39%) in optB88-vdW and 0.16 (18%) in RPBE. On average rev-vdW-DF2 put the 7 from the gas 0.56 eV (77%) too low, the 5 splittings on the surface 0.29 eV (31%) too low and the 3 recombinations 0.28 eV (22%) too high. In rev-vdW-DF2, 29 differences between them of over 0.2 eV (0.87 on average) were 58% off, and 86% had the right sign. So rev-vdW-DF2 missed our pass mark (0.2 eV and 25%, with differences under 50% off and 85% right in sign). RPBE met it. Trends between faces are barely tested. No measured case had a halogen, a precursor or a large ligand, or was on Mo or a silicide.", "A random 162 steps were searched again on PET-MAD alone, about three times as hard and from another seed. In rev-vdW-DF2 its top was over 0.1 eV lower (about 14% of a typical barrier) in 24, and that much higher in 11. Only 10 of the lower ones were converged saddles that lead to the products, and those were at most 0.5 eV lower.", "As a test of the program alone, VASP made r²SCAN+rVV10 single points on the same structures for 1099 steps of smaller fragments without spin. Its barriers differed from our DFT code's by a mean 0.004 eV (0.6% of their mean size), and by at most 0.03."], "outcome": "The top is a saddle that was converged on DFT's forces, with a negative curvature along its mode. DFT relaxations from its two sides gave the structures before and after it. Those could stop at 0.05 eV/Å, so either may be a shelf and no true minimum.", "top_above_the_reactants_eV": {"rev-vdW-DF2": 1.44, "r²SCAN+rVV10": 1.45, "optB88-vdW": 1.57, "RPBE": 1.6, "range": "0.16 eV, 11% of their mean size (0.13 eV without RPBE)"}, "reaction_energy_eV": {"rev-vdW-DF2": 0.2, "r²SCAN+rVV10": 0.07, "optB88-vdW": 0.28, "RPBE": 0.34, "range": "0.27 eV, 121% of their mean size (0.21 eV without RPBE)", "signs": "agree"}, "rates": {"about": "By transition-state theory, at kT/h over the highest in free energy of the top and the two sides, with no tunnelling, diffusion or count of equivalent paths. Where two fragments meet, a constant is per site, and is to be multiplied by both coverages. The adsorbate's atoms vibrate harmonically on a rigid slab, with imaginary modes and those under 50 cm⁻¹ raised to that, which understates the entropy of what is loosely bound.", "°C": [200, 300, 400], "forward": {"rev-vdW-DF2_zero_point_change_to_the_top_eV": -0.18, "rev-vdW-DF2_prefactor_over_the_top_at_300_°C_per_s": "9.3e+12", "log10_rate_constant_per_s": {"rev-vdW-DF2": [-0.6, 1.9, 3.6], "r²SCAN+rVV10": [-0.6, 1.8, 3.5], "optB88-vdW": [-1.9, 0.7, 2.6], "RPBE": [-2.3, 0.4, 2.4], "range": [1.7, 1.5, 1.2], "range_without_RPBE": [1.3, 1.2, 1.0]}}, "backward": {"rev-vdW-DF2_zero_point_change_to_the_top_eV": -0.14, "rev-vdW-DF2_prefactor_over_the_top_at_300_°C_per_s": "4.8e+12", "log10_rate_constant_per_s": {"rev-vdW-DF2": [0.9, 2.9, 4.4], "r²SCAN+rVV10": [-0.6, 1.8, 3.4], "optB88-vdW": [0.4, 2.5, 4.0], "RPBE": [0.6, 2.7, 4.2], "range": [1.5, 1.1, 1.0], "range_without_RPBE": [1.5, 1.1, 1.0]}}}, "in_rev-vdW-DF2": {"apart": {"CH2CHCCH2*": "C to 1 Rh (×3); C to 3 Rh", "O*": "O to 3 Rh", "CH2CCHCH*": "C to 3 Rh (×2); C to 1 Rh (×2)", "OH*": "O to 3 Rh"}, "along_the_path": {"before": {"eV_against_the_top_on_the_structures_mesh": -1.21, "parting_C7–H9_Å": 1.1, "forming_H9–O10_Å": 2.7, "bonded": "C to 1 Rh (×3); C to 3 Rh; O to 3 Rh"}, "top": {"eV_against_the_top_on_the_structures_mesh": 0.0, "parting_C7–H9_Å": 1.42, "forming_H9–O10_Å": 1.31, "bonded": "C to 1 Rh (×2); C to 3 Rh (×2); H to 1 Rh; O to 3 Rh"}, "after": {"eV_against_the_top_on_the_structures_mesh": -1.1, "parting_C7–H9_Å": 2.61, "forming_H9–O10_Å": 0.98, "bonded": "C to 1 Rh (×2); C to 3 Rh (×2); O to 2 Rh"}}, "at_the_top": {"bonds_to_the_slab_Å": {"C1–Rh(s)": [2.13], "C4–Rh(s)": [2.02, 2.33, 2.45], "C5–Rh(s)": [2.16], "C7–Rh(s)": [2.12, 2.36, 2.41], "H9–Rh(s)": [1.92], "O10–Rh(s)": [2.03, 2.09, 2.24]}, "own_bonds_Å": {"C1–C4": 1.45, "C4–C5": 1.44, "C5–C7": 1.44}, "bader_charge_e": -1.0, "bader_charges_e": {"C1": -0.1, "C4": -0.18, "C5": -0.06, "C7": -0.37, "O10": -0.85}, "work_function_eV": {"clean": 5.43, "with_it": 4.87}, "d_band_centre_of_the_bonded_atoms_when_clean_eV": -1.77, "largest_move_of_a_slab_atom_Å": 0.11, "wavenumbers_cm-1": "1642i 118 187 205 266 317 340 382 400 431 459 498 550 626 650 856 895 916 1000 1088 1114 1189 1214 1307 1353 1402 2782 2944 2987 3023", "structure_Å": "C1 0.00 0.00 2.13; H2 0.79 -0.71 2.39; H3 -0.04 0.87 2.80; C4 -1.26 -0.54 1.68; C5 -2.51 0.00 2.13; H6 -2.48 0.77 2.92; C7 -3.80 -0.47 1.68; H8 -4.67 0.03 2.16; H9 -4.42 -1.74 1.84; O10 -5.33 -2.59 1.45; Rh(s) 0.26 0.57 0.10; Rh(s) -1.12 -1.79 0.09; Rh(s) -2.48 0.63 0.06; Rh(s) -3.81 -1.79 0.02; Rh(s) -5.20 0.60 0.05; Rh(s) -6.58 -1.78 0.07; Rh(s) -5.17 -4.15 0.06"}}, "run_times": ["a search for a fragment's poses with the learned potential PET-MAD (73 atoms): 481 s on 16 vCPUs (AMD EPYC).", "a search for a step's saddles with the learned potential PET-MAD (74 atoms): 1,059 s on 16 vCPUs (AMD EPYC).", "rev-vdW-DF2 search for a saddle and its ends in our DFT code, with the learned potential PET-MAD choosing the steps, 2 runs (74 atoms): 806 to 1,315 s each on 16 vCPUs (AMD EPYC, Intel Xeon).", "rev-vdW-DF2 relaxation of a slab in our DFT code (64 atoms): 27 s on 16 vCPUs (AMD EPYC).", "rev-vdW-DF2 single point on a slab in our DFT code, with a search for lower electronic states, 3 runs (64 to 74 atoms): 21 to 274 s each on 16 vCPUs (AMD EPYC).", "r²SCAN+rVV10 single point on a slab in our DFT code, with a search for lower electronic states, 2 runs (64 to 74 atoms): 103 to 121 s each on 16 vCPUs (AMD EPYC).", "optB88-vdW single point on a slab in our DFT code, with a search for lower electronic states, 2 runs (64 to 74 atoms): 43 to 53 s each on 16 vCPUs (AMD EPYC).", "RPBE single point on a slab in our DFT code, with a search for lower electronic states, 2 runs (64 to 74 atoms): 26 to 94 s each on 16 vCPUs (AMD EPYC, Intel Xeon).", "searches for saddles and their ends with a learned potential, and not DFT (74 atoms): 14 s on one shared H100.", "rev-vdW-DF2 force constants of an adsorbate by finite differences in our DFT code, 2 runs (74 atoms): 558 to 806 s each on 16 vCPUs (AMD EPYC, Intel Xeon)."]}